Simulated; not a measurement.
{"formula": "Cs2KBi2Cl9", "space_group": "P321", "property": "refractive index and optical absorption", "method": {"name": "r²SCAN with spin–orbit coupling, by independent particles, with the shift that would give HSE06's gap without the coupling, and without excitons, local fields or phonons", "program": "dft", "known_error": "In our tests it missed 15 measured gaps of compounds of Tl, Pb or Bi by 0.4 eV on average, mostly too low, and eight refractive indices were 4% too high."}, "notes": ["Each transition is smeared by 0.1 eV, which limits how well an onset is placed.", "The remaining notes are on the crystal's structure and ground state.", "Without spin–orbit coupling, the gap in r²SCAN+rVV10 of a compound of Pb, Bi or Po can be far wider than the real one, as it is in PbTe and Bi₂Te₃.", "With spin–orbit coupling a gap in r²SCAN+rVV10 is usually too narrow, so it needn't be nearer the real one than the gap without."], "structure": {"cell": {"a": 7.504, "c": 9.363}, "sites": [["Cs", "2d", "1/3", "2/3", 0.3421], ["K", "1a", 0, 0, 0], ["Bi", "2d", "1/3", "2/3", 0.8132], ["Cl", "3e", 0.423, 0, 0], ["Cl", "6g", 0.1456, 0.8123, 0.6642]], "relaxed_in": "r²SCAN+rVV10", "starting_structure": "a calculated one, made by putting other elements into a structure from the Materials Project or the Crystallography Open Database and relaxing it with the learned potential PET-OMat"}, "values": {"refractive_index_at_long_wavelengths": 1.92, "electronic_permittivity": 3.67, "refractive_index_at_589_nm": 2.01, "birefringence_at_long_wavelengths": 0.004, "birefringence_at_589_nm": 0.003, "abbe_number": 11, "onset_of_direct_absorption_at_1_per_μm_eV": 3.12, "onset_above_band_gap_eV": 0.15, "onset_of_direct_absorption_at_10_per_μm_eV": 3.28, "direct_absorption_at_589_nm_per_μm": 0, "efficiency_of_an_ideal_solar_cell_0.5_μm_thick_by_direct_absorption_percent": 3.1}, "ground_state": {"method": "r²SCAN+rVV10", "program": "dft", "energy_above_hull_meV_per_atom": 28, "magnetic_order": "none"}, "notes_on_the_results": {"notes": ["Every transition is moved up by 0.45 eV, which without the coupling would make the least direct gap 4.10 eV, as in HSE06. The coupling narrows r²SCAN's least direct gap by 0.98 eV, to 2.67 eV, which the shift makes 3.12 eV. It narrows r²SCAN's band gap by 1.12 eV, and the same change turns the 4.10 eV in HSE06 into 2.97 eV.", "All polarisations reach 1 per μm together, at 3.12 eV.", "Up to 10 eV, the mean ε₂, smoothed by 0.1 eV, has peaks of 4.2 at 5.3 eV, 2.7 at 6.9 eV and 3.3 at 9.4 eV.", "Sunlight (AM1.5G) offers 2.0 mA/cm² above the band gap of 2.97 eV, of which a film 500 nm thick on a mirror, with no reflection at its front, absorbs 1.3 by direct transitions. With only the radiative loss of a perfect absorber with that gap, a film's efficiency would be 3.1%.", "Without the coupling, by the same functional and shift, absorption would reach 1 per μm at 4.11 eV, which is 0.01 eV above its band gap of 4.10 eV; the spread between polarisations would be 0.12 eV; the index at 589 nm would be 1.94; the Abbe number would be 18.4; a film's efficiency would be 0.0%."]}, "run_times": {"this_property": ["r²SCAN single point, 2 runs (14 atoms): 13 s (18 k-points) and 40 s (100 k-points) on 4 vCPUs (Intel Xeon).", "r²SCAN single point with band energies, 2 runs (14 atoms, 18 k-points): 17 s (bands at 14 k-points) and 39 s (bands at 24 k-points) on 4 vCPUs (Intel Xeon).", "HSE06 single point with band energies (14 atoms, 18 k-points, bands at 3 k-points): 37 s on 16 vCPUs (AMD EPYC).", "r²SCAN+SOC single point with band energies (14 atoms, 18 k-points, with a search for the band edges over many further k-points): 24 s on 16 vCPUs (Intel Xeon).", "r²SCAN+SOC single point with independent-particle optics (14 atoms, 72 k-points, 1,944-point k-mesh for the optics, 278 bands): 17 min on 16 vCPUs (Intel Xeon).", "r²SCAN single point with independent-particle optics (14 atoms, 72 k-points, 1,944-point k-mesh for the optics, 139 bands): 4.2 min on 16 vCPUs (Intel Xeon).", "r²SCAN single point with independent-particle optics (14 atoms, 36 k-points, 139 bands, k·p interpolation between the k-points): 97 s on 4 vCPUs (Intel Xeon).", "Together these used 6.2 vCPU-hours."]}}